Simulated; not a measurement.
{"formula": "Ba7BiS5", "space_group": "Cmcm", "property": "magnetic ground state among collinear orders", "method": {"name": "r²SCAN+rVV10", "program": "dft", "known_error": "On metals with no moment on V to Ni or in an f shell in our tests, it told rightly whether a magnet has a net moment or is an antiferromagnet in 4 of 7, gave moments to 7 of 18 that have no magnetic order, and made weak magnets' moments several times too large. Its competing phases and elements may have used any of our builds. Put on one zero, their energies agreed within 0.13 meV per atom in nine of ten, but about one magnetic run in fifty ended in another state."}, "notes": ["The moments are spins alone, and a site's is that within a sphere whose radius is about 0.4 of its atom's shortest bond.", "A label such as Ba1 counts that element's sites, in the structure's order.", "The values with spin–orbit coupling rest on a further run, with no atom moved and the spins started along c. All the others leave it out.", "The polarisation is averaged over about 0.1 eV.", "r²SCAN+rVV10 can give a metal moments that are too large, or that the real one lacks, and can choose the wrong order."], "caution": "Some of these results are doubtful; see the notes after them.", "values": {"magnetic_order": "ferromagnetic", "kind_of_order_is_decided_in_this_method": false, "net_moment_μB_per_formula_unit": 0.95, "magnetisation_T": 0.024, "site_moments_μB": {"Ba1": 0.08, "Ba3": 0.04}, "spin_polarisation_at_fermi_level_percent": 46, "with_spin_orbit": {"net_spin_moment_μB_per_formula_unit": 0.94}, "without_it_on_the_same_k_points": {"net_spin_moment_μB_per_formula_unit": 0.94}, "list_of_orders": [{"order": "parallel spins", "energy_meV_per_magnetic_atom": 0}, {"order": "no moments", "energy_meV_per_magnetic_atom": 162}]}, "structure": {"cell": {"a": 4.64, "b": 14.915, "c": 26.928}, "sites": [["Ba", "4c", 0, 0.4697, 0.25], ["Ba", "8f", 0, 0.0916, 0.6075], ["Ba", "8f", 0, 0.177, 0.1738], ["Ba", "8f", 0, 0.3645, 0.5344], ["Bi", "4c", 0, 0.7945, 0.25], ["S", "4a", 0, 0, 0], ["S", "8f", 0, 0.2721, 0.0715], ["S", "8f", 0, 0.4583, 0.6395]], "relaxed_in": "r²SCAN+rVV10", "starting_structure": "a calculated one from the Alexandria database"}, "ground_state": {"method": "r²SCAN+rVV10", "program": "dft", "energy_above_hull_meV_per_atom": 28}, "notes_on_the_results": {"notes": ["By their coarse meshes of k-points, the list's energies can be several meV off.", "The magnetic order is undecided, since a rougher run with opposed spins, which are slight within the atomic spheres, ended near or below parallel spins and wasn't followed up. The values are for the lowest of the other states.", "No state is clearly lower than this one, of those found from five collinear starts. The list's distances and energies, per magnetic atom, are from rougher runs with fewer k-points, on the structure relaxed from parallel spins. With the two compared states relaxed and with the full k-points, the best other state lies 131 meV per magnetic atom higher. Most of the moment lies outside the spheres of the atoms that count as magnetic, so these energies aren't couplings between those atoms' spins. One rougher run, whose opposed spins are slight within the atomic spheres, ended 1.0 meV per magnetic atom above parallel spins, and isn't counted among the other states. So parallel spins may lead by less or not at all. The atoms that count as magnetic here are 1/7 of the Ba.", "It isn't a half-metal: the minority spin has a gap of 0.46 eV, but the Fermi level lies 0.13 eV above it.", "The ground state's bands, in r²SCAN+rVV10, touch or overlap only slightly, and that functional can close a real gap."]}}